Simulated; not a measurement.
{"formula": "SrBiO3", "space_group": "C2/c", "property": "point defect", "of": {"defect": "Cl on O's site", "site": ["O", "8f", 0.0786, 0.2313, 0.0647]}, "method": {"name": "r²SCAN supercell at one k-point, searched from several starting structures in PBEsol, corrected for its size, and set against HSE06's band edges", "program": "VASP 6.6.1, with our DFT code for the band edges and the permittivity, and pydefect 0.10.1 for the correction"}, "notes": ["Only the nearest neighbours are listed, so longer bonds may be left out."], "caution": "Some of these results are doubtful; see the notes after them.", "structure": {"cell": {"a": 10.582, "b": 6.047, "c": 10.328, "beta": 109.21}, "sites": [["Sr", "8f", 0.1371, 0.2038, 0.6311], ["Bi", "4c", 0.25, 0.25, 0], ["Bi", "4e", 0, 0.276, 0.25], ["O", "8f", 0.0786, 0.2313, 0.0647], ["O", "8f", 0.1523, 0.4587, 0.8309], ["O", "8f", 0.1759, 0.027, 0.3736]], "relaxed_in": "r²SCAN", "starting_structure": "a calculated one from the Alexandria database"}, "values": {"host_band_gap_eV": 1.38, "stable_charges": [1, -1], "further_charges_may_be_stable": true, "transition_levels": [{"charges": "+1/-1", "above_valence_band_eV": 1.1, "below_conduction_band_eV": 0.28}], "formation_energy_with_fermi_level_at_valence_band_top_eV": {"+1": 1.6, "-1": 3.8}, "formation_energy_with_fermi_level_in_mid_gap_eV": 2.29, "growth_for_these_energies": {"chemical_potentials_from_elements_at_0_K_eV": {"Cl": -1.91, "O": -0.7}, "in_equilibrium_with": ["the phases into which the crystal would decompose, in its place", "solid Sr₄Bi₂O₉ (structure by analogy)", "solid SrBi₂O₄ from the Materials Project", "solid Sr₂Bi₂O₇ (structure by analogy)", "solid SrBiO₂Cl from the Materials Project"]}}, "ground_state": {"method": "r²SCAN", "program": "our DFT code", "energy_above_hull_meV_per_atom": 14, "magnetic_order": "none"}, "notes_on_the_results": {"notes": ["Charges from +1 to −1 were calculated, in a supercell of 60 atoms whose images lie 10.3 Å apart. There, at one mean-value k-point, away from Γ, VASP relaxed 13 defect structures with PBEsol, and then, with r²SCAN, the best at each charge that the defect held. A relaxation stops, often at its first step in the second functional, once it is predicted to gain under 4 meV more in the first or 8 meV in the second, and that gain is counted. One that runs out of steps may have up to 50 meV left. The size correction (after Kumagai and Oba) uses a static permittivity of 23 to 31 by axis. Of three sites it is on the one that is lowest at a charge of +1, by 0.22 and 0.35 eV in PBEsol. Its other charges were started only there, and on another site its levels may differ.", "Aligned by the mean electrostatic potential, HSE06's valence-band top lies 0.37 eV below r²SCAN's, and its conduction-band bottom 0.12 eV above r²SCAN's, whose gap is 0.89 eV with the supercell's settings. These values leave out spin–orbit coupling, which narrows the ground state's gap by 0.07 eV. Unless it is said below, a deep level stays put while those edges move, so its depth changes by that edge's shift.", "The level (+1/−1) is where those two charges cross, but the charge 0 may be stable between them, since not every starting structure settled in the search for a distortion that traps its electron. The charge of −1 may not be stable at all, since the state at a charge of 0 may lie lower.", "At a charge of +1, it has 2 Bi at 2.64 to 2.73 Å, 2 Sr at 2.71 to 3.04 Å and 4 O at 2.98 to 3.18 Å, where O had 2 Bi at 2.13 to 2.34 Å, 1 Sr at 2.51 Å and 2 O at 3.04 to 3.09 Å, and lies 0.7 Å off the site. At a charge of −1, it has 2 Sr at 2.67 to 2.98 Å, 2 Bi at 2.73 to 2.77 Å and 4 O at 2.87 to 3.23 Å, where O had 2 Bi at 2.13 to 2.34 Å, 1 Sr at 2.51 Å and 2 O at 3.09 to 3.20 Å, and lies 1.0 Å off the site.", "By these energies the crystal can't form from O₂ at 1000 K and 1 bar (−1.10 eV for O), so, of the growths that its competing phases allow, the one that needs the least of that gas is taken, whether or not it is the best. These energies put the crystal 11 meV per atom above its competing phases of other formulas, which is within the functional's error, so it is taken as level with them, which narrows the chemical potentials' range or fixes them.", "Not every starting structure settled in the search for a distortion that traps an electron at a charge of +1, so a lower state at a charge of 0 may have been missed.", "These further numbers aren't settled. A state at a charge of 0 isn't counted, since a carrier might trap itself more deeply. If it is counted, then by r²SCAN's own states, at +1, 0 and −1, the metastable (+1/0) lies 0.21 eV below the conduction-band bottom.", "The supercell's shape and volume were held, and the strain around this Cl reaches its images, so the formation energies may be too high or too low.", "The remaining notes are on the crystal's structure and ground state.", "The crystal lies 14 meV per atom above another structure of this formula, a measured one (COD 1008815) in space group P2_1/c.", "At its size, the gap in r²SCAN is typically 20 to 40% too narrow, by our tests, and can be under half the real one."], "on_the_method": {"known_error": "Twenty donors' levels were 0.15 eV from measured ones on average, but the seven deeper than 0.1 eV were 0.4 off and the worst 1.4; formation energies were 0.5 eV off for Schottky and Frenkel pairs, nearly all in halides, and a like calculation of neutral oxygen vacancies was 0.8 eV off."}}, "run_times": {"this_property": ["Our DFT code, r²SCAN single point (20 atoms, 32 k-points): 10 s on 4 vCPUs (AMD EPYC).", "Our DFT code, HSE06 single point with band energies (20 atoms, 64 k-points, bands at 2 k-points): 3.6 min on 16 vCPUs (Intel Xeon).", "Our DFT code, r²SCAN single point with band energies (20 atoms, 64 k-points, bands at 4 k-points): 13 s on 4 vCPUs (AMD EPYC).", "Our DFT code, r²SCAN DFPT Γ-point phonons, permittivity and Born charges with their ground state (20 atoms, 72 k-points, further k-points of its own for the field's response): 2.0 min on 16 vCPUs (AMD EPYC).", "pydefect, finite-size charge corrections, 12 runs: 2 to 3 s each on 4 vCPUs, summing to 29 s.", "Its runs, timed or not, include those on the perfect crystal, and any on an element, but not those behind its hull of competing phases."]}}